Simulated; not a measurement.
{"formula": "La3Rh4Sn4", "space_group": "Immm", "property": "optical response and colour of a metal", "method": {"name": "r²SCAN", "program": "dft", "known_error": "In our tests on 21 metals, its reflectance near 633 nm missed the measured one by 4 percentage points in the median, but by 19 to 28 in copper, TiN and AuAl₂, and in an earlier test by 38 in VN."}, "notes": ["The spectrum is that of independent particles, without local fields or spin–orbit coupling. The free electrons' damping isn't calculated, but taken as 0.1 eV. The transitions between bands are smeared by 0.1 eV, and their lifetimes, which would smooth peaks and dips, are left out.", "A reflectance is a flat surface's at normal incidence, and the colour is that of its mirror reflection in daylight. They and ε are means over polarisations. The film is free-standing and has that mean ε, and the sunlight is AM1.5G. The sphere is far smaller than the wavelength, and a value for a range is a mean over photon energy.", "r²SCAN misplaces the f levels of La, so the transitions from or to them are unreliable.", "The lowest plasmon is taken as the first energy at which ε₁ rises through zero with an ε₂ under 2, or under 5 if that zero is sharp. The strongest peak of energy loss can lie far higher. Over 8 eV ε₁ often grazes zero, so the plasmon can be many eV wide, and another zero could have counted. Its energy hasn't been tested against measurement."], "caution": "The crystal's structure or ground state is in some doubt; see the notes after the results.", "structure": {"cell": {"a": 4.228, "b": 7.743, "c": 15.042}, "sites": [["La", "2a", 0, 0, 0], ["La", "4j", 0.5, 0, 0.3852], ["Rh", "4h", 0, 0.212, 0.5], ["Rh", "4i", 0, 0, 0.2217], ["Sn", "8l", 0, 0.3013, 0.3259]], "relaxed_in": "r²SCAN", "starting_structure": "a calculated one from the Alexandria database"}, "values": {"unscreened_plasma_energy_of_free_electrons_eV": 3.5, "least_unscreened_plasma_energy_over_polarisations_eV": 3.05, "polarisation_of_plasmon_and_onset": "along a", "lowest_plasmon_eV": 13.0, "interband_onset_eV": null, "reflectance_percent": {"450 nm": 50, "550 nm": 50, "633 nm": 52, "650 nm": 53}, "permittivity_at_633_nm": {"ε1": 1.0, "ε2": 19}, "interband_ε2": {"0.5 eV": 47, "0.75 eV": 28, "1 eV": 26, "1.25 eV": 26, "1.5 eV": 28, "2 eV": 18, "3 eV": 15, "5 eV": 8.7}, "colour_CIELAB": {"L*": 76, "a*": 1, "b*": 0, "C*": 1}, "sunlight_absorbed_by_an_opaque_piece_percent": 45, "daylight_through_a_10_nm_film_percent": 25, "width_of_hyperbolic_range_eV": 0.0, "absorption_of_a_small_sphere_in_water_um2_per_um3": {"400 to 700 nm": 15, "700 to 1350 nm": 5.0}, "mean_interband_ε2_from_800_to_2500_nm": 29}, "ground_state": {"method": "r²SCAN", "program": "dft", "energy_above_hull_meV_per_atom": 44, "magnetic_order": "none"}, "notes_on_the_results": {"notes": ["The free electrons' plasma energy is 3.50 eV (4.0 along a, 3.0 along b and 3.4 along c). The plasmon is given for light polarised along a, where the crystal conducts best. That polarisation's ε₁ first rises through zero at 1.01 eV, but with an ε₂ of 18 that is too damped to count as a plasmon. The lowest zero that is sharp, or has little loss, is the plasmon at 13.00 eV.", "For light polarised along a, the ε₂ of the transitions between bands is already over 1 at 0.3 eV, the lowest energy that is looked at, so no onset is given. A clear window, in which it stays under 1 just above the plasmon, is looked for only where the plasmon lies under 5 eV.", "At 633 nm, by axis, ε is 3.7 + 24i along a, −1.2 + 16i along b and 0.45 + 16i along c. Depending on the polarisation, it reflects 54% along a, 51% along b and 50% along c, a contrast of 4 points.", "The absorption of a small sphere of it in water has no strong, clear peak between 0.5 and 5 eV, but rises to 60 μm² per μm³ by 5 eV. The sphere's plasmon needs ε₁ near −3.5 and a small ε₂.", "From 2.09 eV to 3.10 eV, ε₁ is negative for one polarisation and positive for another, and that is the widest of several such stretches. But to count as hyperbolic it has to be larger in size than ε₂ in both, and no such range is 0.05 eV wide. Within that stretch it comes nearest at 2.90 eV, where ε is −2.6 + 15i along a, 3.5 + 16i along b and −3.4 + 16i along c.", "The remaining notes are on the crystal's structure and ground state.", "Learned potentials relaxed some other structures of this formula and put them higher, and DFT didn't calculate them, so one may still be lower."]}, "run_times": {"this_property": ["r²SCAN single point with independent-particle optics (11 atoms, 240 k-points, 60-point k-mesh for the optics, 206 bands, k·p interpolation between the k-points): 2.8 min on 4 vCPUs (AMD EPYC)."]}}